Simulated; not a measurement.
{"formula": "SnMo5O8", "space_group": "P2_1/c", "property": "effective masses", "method": {"name": "r²SCAN+U without spin–orbit coupling or phonons, as the bare bands' conductivity masses, averaged over each edge's carriers at 300 K", "program": "Our DFT code and BoltzTraP2 26.3.1"}, "notes": ["A carrier's mass is the harmonic mean over directions.", "The distance to the next band is the least at one k-point, among the states within 0.1 eV of the edge.", "Spin–orbit coupling on its heavy atoms can change the masses markedly.", "The moments are held in their order, which a real crystal may have lost at 300 K. Another order, even of nearly the same energy, can halve or double a heavy mass.", "These masses can depend strongly on the U, and with the same U two codes differed by a quarter in one of our tests. Real carriers in such a crystal may hop as small polarons, which are left out.", "Coordinates of k are in the reciprocal axes of the conventional cell.", "The remaining notes are on the crystal's structure and ground state.", "In r²SCAN+U, our DFT code puts Mo₂O₃, of which our lists have no measured sample, 0.2 eV per Mo below a mixture of Mo and MoO₂, with the metal at its fitted energy. VASP, whose U acts on other orbitals, puts it 0.1 eV above. So the energy of a reaction in which trivalent Mo changes its valence is unsure by a few tenths of an eV per Mo, which can bear on the energy above the hull.", "The gap in r²SCAN+U may be too narrow, but a U on Mo or W can also open a gap in a crystal that is really a metal.", "r²SCAN+U can choose the wrong magnetic order, or give one to a crystal that really has none."], "caution": "Some of these results are doubtful; see the notes after them.", "structure": {"cell": {"a": 8.017, "b": 9.545, "c": 10.185, "beta": 109.49}, "sites": [["Sn", "4e", 0.1997, 0.0449, 0.4748], ["Mo", "4e", 0.1213, 0.6266, 0.4791], ["Mo", "4e", 0.0973, 0.1226, 0.8074], ["Mo", "4e", 0.2984, 0.6403, 0.2816], ["Mo", "4e", 0.3056, 0.1212, 0.122], ["Mo", "4e", 0.511, 0.6265, 0.588], ["O", "4e", 0.096, 0.5086, 0.1419], ["O", "4e", 0.1016, 0.7355, 0.818], ["O", "4e", 0.0913, 0.2365, 0.983], ["O", "4e", 0.0937, 0.0011, 0.1444], ["O", "4e", 0.2965, 0.2447, 0.7774], ["O", "4e", 0.3128, 0.754, 0.1175], ["O", "4e", 0.4889, -0.0068, 0.7517], ["O", "4e", 0.4923, 0.2532, 0.5807]], "relaxed_in": "r²SCAN+U (U = 2.7 eV on Mo)", "starting_structure": "a calculated one from the Open Quantum Materials Database"}, "values": {"electron_mass_mₑ": 6.5, "electron_masses_by_direction_mₑ": {"at 7° from c": 3.2, "along b": 11, "at 7° from the normal to the bc plane": 16}, "electron_density_of_states_mass_mₑ": 11, "effective_density_of_conduction_states_at_300_K_per_cm3": 8.6e+20, "conduction_bottom_at": "zone-boundary point k = (0, 0, 0.5)", "distance_to_the_next_conduction_band_of_its_spin_eV": 0.0, "hole_mass_mₑ": 8.6, "hole_masses_by_direction_mₑ": {"at 19° from [101]": 5.2, "at 4° from [10−1]": 10, "along b": 17}, "hole_density_of_states_mass_mₑ": 10, "effective_density_of_valence_states_at_300_K_per_cm3": 8.1e+20, "valence_top_at": "near k = (0.19, 0.13, −0.46)", "distance_to_the_next_valence_band_of_its_spin_eV": 0.0}, "ground_state": {"method": "r²SCAN+U", "program": "our DFT code", "energy_above_hull_meV_per_atom": 259, "magnetic_order": "antiferromagnetic", "kind_of_order_is_decided_in_this_method": false}, "notes_on_the_results": {"notes": ["The conduction band comes within 0.02 eV of its bottom at a point near k = (0.19, 0.13, −0.46) too.", "Two bands of one spin meet at the conduction bottom, to within 5 meV.", "HSE06 puts the conduction bottom at zone-boundary point k = (0, 0.5, 0), so the electrons' masses may differ from these.", "HSE06 puts the valence top at zone-boundary point k = (0, 0.5, 0), so the holes' masses may differ from these.", "The remaining notes are on the crystal's structure and ground state.", "Started from a learned potential's guess instead, DFT relaxes the crystal into another form, with space group P2_1/c and 13.43 Å³ per atom, which is 26 meV per atom lower, and which the energy above the hull doesn't count.", "The magnetic order is undecided, since a last start reached a state below the one that is given, and no other orders were tried there.", "Relaxed from the opposed order's symmetrised structure and larger moments, the crystal reaches a state with opposed spins that lies 26 meV per Mo below the state that is given, with a gap of about 0.9 eV. That shifts atoms by up to 0.27 Å, and the gain includes any tilts or other moves that come with it. So it would distort, and the values are the undistorted crystal's.", "A U works against bonds between atoms of Mo or W, and favours moments in their place. In this crystal, atoms of Mo or W have moments, and their polyhedra share edges or faces. Not all such neighbours really bond. But if these do, their moments, their couplings and the gap may be false, and a form with shorter bonds may be more stable. An oxide may also seem much more stable than it is: of 36 with such moments, the U lowered the energy above the hull in 28, and by over 100 meV per atom in 11."], "on_the_method": {"known_error": "We have no test on magnets or on bands as narrow as its electrons' and holes', whose masses depend strongly on the functional and the U, and whose real carriers often hop as small polarons."}}, "run_times": {"this_property": ["Our DFT code, r²SCAN+U single point with band energies, 8 runs (56 atoms, 48 k-points, spin-polarised): from 1.7 min (bands at 2 k-points) to 17 min (bands at 160 k-points) on 16 vCPUs, summing to 74 min.", "BoltzTraP2, band interpolation and Boltzmann transport (56 atoms, 24 bands, 440 irreducible k-points): 5 s on 4 vCPUs (AMD EPYC).", "Together these used 20 vCPU-hours."]}}